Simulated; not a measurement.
{"formula": "Cr2NiB2", "space_group": "P4/mbm", "property": "band gap", "method": {"name": "HSE06, without phonons or spin–orbit coupling", "program": "dft", "known_error": "In our tests HSE06 closed several narrow gaps, of up to 0.3 eV, and an optical one of 0.75 eV. A zero can also be false where the real crystal has a lower symmetry."}, "notes": ["The remaining notes are on the crystal's structure and ground state.", "r²SCAN puts the magnetic metals Cr, Fe and Co too low in energy beside many of their compounds, so one that has been made can seem unstable, most of all where that element is among its competing phases.", "r²SCAN can give a metal moments that are too large, or that the real one lacks, and can choose the wrong order."], "caution": "The crystal's structure or ground state is in some doubt; see the notes after the results.", "structure": {"cell": {"a": 5.34, "c": 3.149}, "sites": [["Cr", "4g", 0.1745, 0.6745, 0], ["Ni", "2b", 0, 0, 0.5], ["B", "4h", 0.3834, 0.8834, 0.5]], "relaxed_in": "r²SCAN", "starting_structure": "a calculated one from the Alexandria database"}, "values": {"band_gap_eV": 0.0}, "ground_state": {"method": "r²SCAN", "program": "dft", "energy_above_hull_meV_per_atom": 17, "band_gap_eV": 0.0, "magnetic_order": "antiferromagnetic"}, "notes_on_the_results": {"notes": ["The remaining notes are on the crystal's structure and ground state.", "Another structure of this formula, one built by analogy with a form of W₂NiB₂, in space group Immm, lies 10 meV per atom below the crystal."]}, "run_times": {"this_property": ["HSE06 single point with band energies (20 atoms, 5×5×5 k-mesh, bands at 11 k-points, spin-polarised): 83 s on 16 vCPUs (AMD EPYC).", "HSE06 single point (20 atoms, 5×5×5 k-mesh, spin-polarised): 68 s on 16 vCPUs (AMD EPYC).", "Together these used 40 vCPU-minutes."]}}